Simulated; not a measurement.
{"formula": "InPaGe2O8", "space_group": "I-4m2", "property": "orbital make-up of the electronic states", "method": {"name": "r²SCAN, with Löwdin's projections of the states", "program": "our DFT code", "known_error": "In our tests on 61 crystals, our DFT code and VASP agreed within 0.05 eV on a centre and 1 point on a share nine times in ten, but another choice of orbitals often changes a share by 10 to 60% of itself, and typically moves a centre by 0.1 eV, or by 0.3 for an early metal's d and 0.7 for a metal's p."}, "notes": ["Our DFT code projects the states on free atoms' orbitals, made orthogonal by Löwdin's method, and our own script averages over energy, so counts and shares are approximate.", "A shell's centre is the mean energy of the middle 80% of its filled states, over all its element's atoms, and its marks are the means around their 10% and 90% points. Its count includes its share of the bonds, so a formally empty shell has one too.", "What a shell has below the lowest energy that is counted, as in the 2s bands of N, O and F, is left out, so its count can be short.", "Energies are from the valence-band top, and states are counted down to −12 eV, or −17 for In 5s and Ge 4s. A shell may have gaps between its marks, so its centre is a mean and needn't be a level. Weight in a distant band can pull a mark far out, and the centre too.", "In reality the 5f states of Pa are much changed by spin–orbit coupling and by correlation, which are left out, so their figures are only a rough guide.", "The shares of the highest filled and the lowest empty state are means over any states that are degenerate with them. Those within 0.3 eV can differ, since a flatter band nearby can outweigh that state.", "The rest of the states lies in shells that aren't named, such as most elements' outer s, or in no orbital, as between the atoms. Most metals' empty p shells aren't projected on, so their neighbours' counts and shares take in part of that weight.", "The d shell of Pa is wide enough to take in part of the neighbours' states, so its weight in the filled states can be too high.", "These states are calculated without spin–orbit coupling, which would split In 5p.", "The remaining notes are on the crystal's structure and ground state.", "Few compounds of Pa have been made, so a missing competing phase is likelier than usual.", "Where empty 5f levels set the gap, that in r²SCAN can be far narrower than a hybrid functional's, and we haven't tested it against measurement.", "With spin–orbit coupling a gap in r²SCAN is usually too narrow, so it needn't be nearer the real one than the gap without."], "structure": {"cell": {"a": 6.887, "c": 6.442}, "sites": [["In", "2a", 0, 0, 0], ["Pa", "2c", 0, 0.5, 0.25], ["Ge", "2b", 0, 0, 0.5], ["Ge", "2d", 0, 0.5, 0.75], ["O", "8i", 0.1872, 0, 0.6821], ["O", "8i", 0.3133, 0, 0.0635]], "relaxed_in": "r²SCAN", "starting_structure": "a calculated one from the Alexandria database"}, "values": {"filled_shells": {"In 5s": {"electrons_per_atom": 0.5, "centre_eV": -4.94, "lower_mark_eV": -7.5, "upper_mark_eV": -2.2}, "In 5p": {"electrons_per_atom": 0.7, "centre_eV": -3.17, "lower_mark_eV": -5.3, "upper_mark_eV": -1.2}, "Pa 6d": {"electrons_per_atom": 1.5, "centre_eV": -3.1, "lower_mark_eV": -5.5, "upper_mark_eV": -1.4}, "Pa 5f": {"electrons_per_atom": 1.3, "centre_eV": -1.86, "lower_mark_eV": -4.3, "upper_mark_eV": -0.6}, "Ge 4s": {"electrons_per_atom": 0.6, "centre_eV": -6.7, "lower_mark_eV": -11.5, "upper_mark_eV": -4.5}, "Ge 4p": {"electrons_per_atom": 0.9, "centre_eV": -3.59, "lower_mark_eV": -4.9, "upper_mark_eV": -1.9}, "O 2p": {"electrons_per_atom": 4.9, "centre_eV": -1.95, "lower_mark_eV": -5.0, "upper_mark_eV": -0.4}}, "shares_within_0.3_eV_of_the_valence_band_top_percent": {"O 2p": 95, "Pa 5f": 1, "the rest": 3}, "shares_within_0.3_eV_of_the_conduction_band_bottom_percent": {"Pa 5f": 90, "O 2p": 4, "In 5s": 3, "Pa 6d": 1, "the rest": 1}, "shares_of_the_highest_filled_state_percent": {"O 2p": 95, "Pa 5f": 2, "the rest": 3}, "shares_of_the_lowest_empty_state_percent": {"Pa 5f": 87, "In 5s": 11, "the rest": 2}}, "ground_state": {"method": "r²SCAN", "program": "our DFT code", "energy_above_hull_meV_per_atom": 47, "magnetic_order": "none"}, "run_times": {"this_property": ["Our DFT code, r²SCAN single point with density of states (12 atoms, 6×6×6 k-mesh, 12×12×12 k-mesh for the density of states): 11 s on 16 vCPUs (AMD EPYC)."]}}